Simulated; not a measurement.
{"formula": "Rb2IrBr2F4", "space_group": "I4/mmm", "property": "band gap", "method": {"name": "HSE06, without phonons or spin–orbit coupling", "program": "The DFT code (and the DFT code for the ground state's spin–orbit coupling)", "known_error": "In our one test on a magnet of a 4d or 5d metal HSE06's gap was about 2 eV wider than the measured one, and in 44 magnetic insulators of 3d metals it missed by 0.7 eV on average."}, "notes": ["Spin–orbit coupling, which is left out, may change this gap.", "An atomic sphere holds only a third to three quarters of a 4d or 5d ion's spin.", "Coordinates of k are in the reciprocal axes of the conventional cell.", "The remaining notes are on the crystal's structure and ground state.", "The magnetic orders were compared without spin–orbit coupling, which is strong on Ir, and can change which is lowest.", "r²SCAN can choose the wrong magnetic order, or give one to a crystal that really has none."], "caution": "The crystal's structure or ground state is in some doubt; see the notes after the results.", "structure": {"cell": {"a": 6.899, "c": 8.601}, "sites": [["Rb", "4d", 0, 0.5, 0.25], ["Ir", "2a", 0, 0, 0], ["Br", "4e", 0, 0, 0.2888], ["F", "8h", 0.1985, 0.1985, 0]], "relaxed_in": "r²SCAN", "starting_structure": "a calculated one from the Alexandria database"}, "values": {"band_gap_eV": 1.92, "gap_type": "direct", "valence_top_at": "zone-boundary point k = (0, 0, 1)", "conduction_bottom_at": "zone-boundary point k = (0, 0, 1)", "least_direct_gap_eV": 1.92, "band_gap_with_spin_orbit_eV": null, "sizes_of_the_largest_moments_within_atomic_spheres_μB": {"Ir": 0.55}}, "ground_state": {"method": "r²SCAN", "program": "The DFT code, and the DFT code for spin–orbit coupling, in r²SCAN's locally collinear form", "energy_above_hull_meV_per_atom": 30, "band_gap_eV": 0.56, "band_gap_with_spin_orbit_eV": 0.5, "magnetic_order": "ferromagnetic", "kind_of_order_is_decided_in_this_method": false}, "notes_on_the_results": {"notes": ["Both edges belong to the minority spin.", "HSE06 with spin–orbit coupling isn't set up here for magnets. The change that the coupling makes in r²SCAN would leave a gap of 1.86 eV, but what it does to this partly filled shell there needn't hold in HSE06.", "The remaining notes are on the crystal's structure and ground state.", "The magnetic order is undecided, since the lowest states are too close to rank with confidence.", "The gap depends on the order: in r²SCAN and on the same k-points, another state, with opposed spins and no net moment, has a gap that is 0.06 eV wider.", "Spin–orbit coupling takes the ground state's largest spin moment from 0.53 to 0.27 μB.", "The two runs' gaps are 0.53 eV with the coupling and 0.60 eV without it, and the gap that is given adds that change to the ground state's own.", "With spin–orbit coupling, Ir's spin density can point many ways within each atom, and r²SCAN has no unique form for that. The run with it takes the locally collinear form, which follows the spin's direction at each point. The gap and Ir's spin can depend strongly on that choice, and on the code. The projected form, which is the DFT code's default and takes only the spin along one axis, tends to give narrower gaps, and the multicollinear form wider ones. None is known to be the most accurate."]}, "run_times": {"this_property": ["HSE06 single point with band energies (9 atoms, 45 k-points, bands at 4 k-points, spin-polarised): 17 s on 16 vCPUs (Intel Xeon)."]}}